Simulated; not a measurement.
{"title": "Infrared bands before and after a step. Next cycle's ligand exchange, on α-cristobalite SiO₂(101) with 4.9 single silanols per nm²: first TaCl₅ binds at O–H and loses Cl as HCl; then H₂O replaces the grafted group's Cl with OH, releasing HCl (four times); and in this step HfCl₄ binds at the grafted group's O–H and loses Cl as HCl", "sort": "next cycle's ligand exchange", "process": "Steps of this sort occur in a precursor's half-cycle of atomic layer deposition. These molecules and this surface are one of many combinations that were calculated for comparison, and need not be a working process.", "equation": "Ta–O–H* + HfCl₄ → Ta–O–HfCl₃* + HCl", "notation": "A star marks what is bound to the surface. The atoms before a grafted atom count the surface's hydrogens that its ligands have taken, and it may be bonded to more.", "surface": "α-cristobalite SiO₂(101) with 4.9 single silanols per nm², carrying the product of O–H* + TaCl₅ → O–TaCl₄* + HCl, and then of O–TaCl₄* + H₂O → O–TaCl₃(OH)* + HCl, and then of O–TaCl₃(OH)* + H₂O → O–TaCl₂(OH)₂* + HCl, and then of O–TaCl₂(OH)₂* + H₂O → O–TaCl(OH)₃* + HCl, and then of O–TaCl(OH)₃* + H₂O → O–Ta(OH)₄* + HCl. Its Ta atom is bonded to one O and one OH of the face's own", "molecules": ["TaCl₅, tantalum pentachloride", "H₂O, water", "HfCl₄, hafnium tetrachloride", "HCl, hydrogen chloride"], "series": [{"series": "on α-cristobalite SiO₂(101) with 4.9 single silanols per nm²: first TaCl₅ binds at O–H and loses Cl as HCl; then H₂O replaces the grafted group's Cl with OH, releasing HCl (four times); and in this step MCl₄ binds at the grafted group's O–H and loses Cl as HCl", "what_changes": "the central atom M", "here": "Hf"}, {"series": "on α-cristobalite SiO₂(101) with 4.9 single silanols per nm²: first TaCl₅ binds at O–H and loses Cl as HCl; then H₂O replaces the grafted group's Cl with OH, releasing HCl (four times); and in this step HfL₄ binds at the grafted group's O–H and loses L as HL", "what_changes": "the ligand L", "here": "Cl"}, {"series": "on α-cristobalite SiO₂(101) with 4.9 single silanols per nm², at a grafted M–OH: HfCl₄ binds at O–H and loses Cl as HCl", "what_changes": "the hydroxide or amide that is grafted beneath", "here": "Ta(OH)₄"}], "method": {"structures": "The slab was cut from the bulk crystal, with two sheets of tetrahedra. Its lowest layers are held at the bulk's places, and their cut bonds are capped with H. Its top was annealed with the learned potential PET-MAD-S 1.6, and r²SCAN+rVV10 then chose among several forms. The cell has r²SCAN+rVV10's own lattice constants. A learned potential (or in a few steps a rule) proposed the step's product, and r²SCAN+rVV10 in our DFT code relaxed it and the surface before the step. Lower forms may exist. The periodic cell is 12.86 by 12.86 Å at 99°, with about 10 Å of vacuum along z. For this record each method relaxed all but the 40 held atoms again, in that same cell, by our quasi-Newton optimiser on VASP's forces, to 0.015 eV/Å unless a doubt says otherwise.", "dft": "Plane-wave PAW DFT in VASP 6.6.1, with a cutoff of 520 eV, the Γ point alone, Gaussian smearing of 0.01 eV, a dipole correction, and no spin unless a note says so. A value is r²SCAN+rVV10's unless it names another method.", "vibrations": "Each method's force constants are from central differences of its forces, at ±0.03 Å, or ±0.015 Å for an H on C, N, O, F or another H. Only the atoms whose positions are listed move: the added and the reacting groups, some other groups whose bond to H the step stretches, shortens or turns, and some of the atoms that hold them. The others are held in place, and atoms that a translation of the slab relates share their constants.", "bands": "A band gathers nearby modes with one assignment, and gives their summed intensity and their mean wavenumber, weighted by the intensities of r²SCAN+rVV10's modes. Another method's modes, and those with every moving H replaced by D, are matched by overlap, and left out where that is poor. Modes under 300 cm⁻¹ aren't given, nor the slab's own, nor most that are dark because like groups move out of phase. A band's coupling is the kinetic energy that the held neighbours would have as free masses, as a share of its own. It's stated from 4%, where the band is less sure, and the band is left out from 8%, or from 30% for a ligand's own motion. Some that are given still lie among the slab's own phonons, and would mix with them.", "assignments": "Our code makes the assignments, by each bond's share of the potential energy and the bends' kinetic energies. Shares are rough for bends, and for bonds in a ring or a bridge, so a name with a share under half is unsure too. “On” lists a group's bonded neighbours, and a dash says nothing of a bond's order. Symmetric and antisymmetric compare a bridge's bonds to like atoms, and otherwise the like bonds of the atom that is named first. A skeletal bend changes the directions of the named atom's bonds to heavy atoms. Its share is scaled down above 1100 cm⁻¹, where such motion is mostly recoil. A group is called hydrogen-bonded if its H points towards a C, N, O or F within 2.2 Å, and weakly so within 2.6 Å. Those limits are 2.3 and 2.9 Å for a heavier chalcogen or halogen, and 1.8 and 2.05 Å for a hydride. A force constant is the Cartesian one between the bond's two atoms, along the bond, and not a valence one.", "intensities": "An intensity is the usual double-harmonic one, per mole of cells, for only the named directions of the field. The normal one is from the slope of the whole cell's dipole, so it includes the slab's screening, and is that for a field in the vacuum. That slope is found from the forces in fields of ±0.1 V/Å in PBEsol, and otherwise from the displacements. The in-plane one sums both directions, from PBEsol's Born charges by perturbation theory, with no dipole correction. These are rough on so few k-points, and what their sum misses zero by is taken off the slab's own heavy atoms. ", "anharmonicity": "“With anharmonicity” is an estimate for stretches of H, which takes each bond as a Morse oscillator whose exponent is from DFT's forces at ±0.06 Å, with one exponent for all of a carbon's H. It's rough for hydrogen-bonded groups."}, "known_errors": ["Against 27 measured bands of groups on oxides and nitrides, mostly as powders or films, r²SCAN+rVV10's wavenumbers (with anharmonicity for stretches of H, and otherwise harmonic) are a median 1.5% off, or 27 cm⁻¹, with 11 too high. 25 are within 6%, and the worst is 9% off. Of 24 differences of 20 cm⁻¹ or more between like bands, 19 have the right sign, and their median error is 60%. 2 more measured bands couldn't be matched with a calculated one. 1 hadn't finished, and couldn't turn the verdict. That missed our marks, which were a median of 2.5%, nine in ten within 6%, four signs in five, and differences to 50%.", "Intensities weren't checked on surfaces. In 21 measured bands of 8 small gases, r²SCAN+rVV10's are a median 18% off, and lie between 0.7 and 1.6 times the measured ones, which are themselves unsure by 10 to 20%.", "The former's intensities of over 10 km/mol changed by a median of under 1% (at most 87%).", "The former's intensities of over 10 km/mol changed by a median 3% (at most 25%).", "Wavenumbers are unscaled, and are for this one structure at rest, with its periodic images moving in phase. Overtones, Fermi resonances, line widths, temperature, other conformers and sites, and coupling to groups that are held are all left out."], "before_the_step": {"moving_atoms": "TaSi₆H₉O₁₀", "modes_given": "33 of 78", "bands": [{"assignment": "O–H stretch of OH on Ta", "at": "O111 O117 O119", "modes": 3, "harmonic_per_cm": {"r²SCAN+rVV10": 3820, "rev-vdW-DF2": 3697, "PBEsol": 3716}, "range_per_cm": [3796, 3836], "by_field_per_cm": {"normal": 3824, "in_plane": 3819}, "with_anharmonicity_per_cm": 3636, "harmonic_with_D_per_cm": 2781, "bond_Å": {"r²SCAN+rVV10": 0.962, "rev-vdW-DF2": 0.972, "PBEsol": 0.972}, "force_constant_eV_per_Å2": 49.8}, {"assignment": "O–H stretch of OH on Si", "at": "O106", "modes": 1, "harmonic_per_cm": {"r²SCAN+rVV10": 3775, "rev-vdW-DF2": 3634, "PBEsol": 3603}, "with_anharmonicity_per_cm": 3586, "harmonic_with_D_per_cm": 2749, "bond_Å": {"r²SCAN+rVV10": 0.964, "rev-vdW-DF2": 0.975, "PBEsol": 0.979}, "force_constant_eV_per_Å2": 48.9}, {"assignment": "O–H stretch of weakly hydrogen-bonded OH on Si", "at": "O99", "modes": 1, "harmonic_per_cm": {"r²SCAN+rVV10": 3682, "rev-vdW-DF2": 3531, "PBEsol": 3472}, "with_anharmonicity_per_cm": 3483, "harmonic_with_D_per_cm": 2682, "bond_Å": {"r²SCAN+rVV10": 0.969, "rev-vdW-DF2": 0.981, "PBEsol": 0.986}, "force_constant_eV_per_Å2": 46.7, "hydrogen_bond": "2.27 Å from H to O"}, {"assignment": "O–H stretch of hydrogen-bonded OH on Si and Ta", "at": "O103", "modes": 1, "harmonic_per_cm": {"r²SCAN+rVV10": 3660, "rev-vdW-DF2": 3517, "PBEsol": 3301}, "with_anharmonicity_per_cm": 3460, "harmonic_with_D_per_cm": 2666, "bond_Å": {"r²SCAN+rVV10": 0.969, "rev-vdW-DF2": 0.981, "PBEsol": 0.994}, "force_constant_eV_per_Å2": 45.8, "hydrogen_bond": "2.04 Å from H to O"}, {"assignment": "O–H stretch of hydrogen-bonded OH on Si", "at": "O100", "modes": 1, "harmonic_per_cm": {"r²SCAN+rVV10": 3619, "rev-vdW-DF2": 3457, "PBEsol": 3372}, "with_anharmonicity_per_cm": 3410, "harmonic_with_D_per_cm": 2636, "bond_Å": {"r²SCAN+rVV10": 0.972, "rev-vdW-DF2": 0.985, "PBEsol": 0.991}, "force_constant_eV_per_Å2": 45.3, "hydrogen_bond": "2.16 Å from H to O"}, {"assignment": "O–H stretch of hydrogen-bonded OH on Ta", "at": "O114", "modes": 1, "harmonic_per_cm": {"r²SCAN+rVV10": 3464, "rev-vdW-DF2": 3325, "PBEsol": 3210}, "with_anharmonicity_per_cm": 3216, "harmonic_with_D_per_cm": 2528, "bond_Å": {"r²SCAN+rVV10": 0.977, "rev-vdW-DF2": 0.989, "PBEsol": 0.997}, "force_constant_eV_per_Å2": 41.3, "hydrogen_bond": "1.76 Å from H to O"}, {"assignment": "O–H stretch of hydrogen-bonded OH on Si", "at": "O104", "modes": 1, "harmonic_per_cm": {"r²SCAN+rVV10": 3094, "rev-vdW-DF2": 2958, "PBEsol": 2750}, "with_anharmonicity_per_cm": 2784, "harmonic_with_D_per_cm": 2263, "bond_Å": {"r²SCAN+rVV10": 0.997, "rev-vdW-DF2": 1.01, "PBEsol": 1.025}, "force_constant_eV_per_Å2": 34.1, "hydrogen_bond": "1.64 Å from H to O"}, {"assignment": "bend of OH on Si", "at": "O104", "modes": 1, "harmonic_per_cm": {"r²SCAN+rVV10": 1123, "rev-vdW-DF2": 1105, "PBEsol": 1142}, "harmonic_with_D_per_cm": 825}, {"assignment": "Si–O stretch of O on Si and Ta", "at": "O98", "share_percent": 56, "mixed_with": "motion of the slab's own bonds (16%)", "modes": 1, "harmonic_per_cm": {"r²SCAN+rVV10": 1042, "rev-vdW-DF2": 1008, "PBEsol": 1019}, "harmonic_with_D_per_cm": 1040, "bond_Å": {"r²SCAN+rVV10": 1.607, "rev-vdW-DF2": 1.619, "PBEsol": 1.618}, "force_constant_eV_per_Å2": 26.2}, {"assignment": "bend of OH on Si", "at": "O99 O100", "share_percent": 75, "modes": 2, "harmonic_per_cm": {"r²SCAN+rVV10": 1001, "rev-vdW-DF2": 991, "PBEsol": 1011}, "range_per_cm": [993, 1009]}, {"assignment": "torsion of OH on Si", "at": "O104", "share_percent": 65, "mixed_with": "bend of OH on Ta (27%)", "modes": 1, "harmonic_per_cm": {"r²SCAN+rVV10": 974, "rev-vdW-DF2": 957, "PBEsol": 1037}, "harmonic_with_D_per_cm": 722}, {"assignment": "Si–O stretch of OH on Si", "at": "O99 O100 O104 O106", "share_percent": 64, "mixed_with": "motion of the slab's own bonds (16%); bend of OH on Si (13%)", "modes": 5, "harmonic_per_cm": {"r²SCAN+rVV10": 945, "rev-vdW-DF2": 916, "PBEsol": 930}, "range_per_cm": [894, 978], "by_field_per_cm": {"normal": 938, "in_plane": 950}, "harmonic_with_D_per_cm": 936, "bond_Å": {"r²SCAN+rVV10": 1.625, "rev-vdW-DF2": 1.639, "PBEsol": 1.635}, "force_constant_eV_per_Å2": 26.9}, {"assignment": "bend of OH on Si and Ta", "at": "O103", "share_percent": 49, "mixed_with": "Si–O stretch of OH on Si and Ta (28%); motion of the slab's own bonds (18%)", "modes": 1, "harmonic_per_cm": {"r²SCAN+rVV10": 920, "rev-vdW-DF2": 901, "PBEsol": 915}, "normal_intensity_km_per_mol": {"r²SCAN+rVV10": 0.0, "rev-vdW-DF2": 18, "PBEsol": 0.1}}, {"assignment": "Si–O stretch of OH on Si and Ta", "at": "O103", "share_percent": 45, "mixed_with": "Si–O stretch of OH on Si (20%)", "modes": 1, "harmonic_per_cm": {"r²SCAN+rVV10": 891, "rev-vdW-DF2": 862, "PBEsol": 879}, "bond_Å": {"r²SCAN+rVV10": 1.644, "rev-vdW-DF2": 1.656, "PBEsol": 1.645}, "force_constant_eV_per_Å2": 23.1}, {"assignment": "bend of OH on Ta", "at": "O114", "share_percent": 38, "mixed_with": "torsion of OH on Ta (25%); Ta–O stretch of OH on Ta (24%)", "modes": 1, "harmonic_per_cm": {"r²SCAN+rVV10": 807, "rev-vdW-DF2": 792}, "normal_intensity_km_per_mol": {"r²SCAN+rVV10": 0.4, "rev-vdW-DF2": 0.1}}, {"assignment": "torsion of OH on Ta", "at": "O114", "share_percent": 52, "mixed_with": "Ta–O stretch of OH on Ta (25%)", "coupling_percent": 5, "modes": 1, "harmonic_per_cm": {"r²SCAN+rVV10": 767, "rev-vdW-DF2": 761}}, {"assignment": "Ta–O stretch of OH on Ta", "at": "O117", "share_percent": 70, "mixed_with": "bend of OH on Ta (16%)", "modes": 1, "harmonic_per_cm": {"r²SCAN+rVV10": 735, "rev-vdW-DF2": 715, "PBEsol": 743}, "bond_Å": {"r²SCAN+rVV10": 1.88, "rev-vdW-DF2": 1.891, "PBEsol": 1.88}, "force_constant_eV_per_Å2": 26.2}, {"assignment": "bend of OH on Ta", "at": "O111 O114 O119", "share_percent": 45, "mixed_with": "motion of the slab's own bonds (17%)", "coupling_percent": 10, "modes": 3, "harmonic_per_cm": {"r²SCAN+rVV10": 731, "rev-vdW-DF2": 714, "PBEsol": 741}, "range_per_cm": [700, 744], "by_field_per_cm": {"normal": 715, "in_plane": 734}}, {"assignment": "Ta–O stretch of OH on Ta", "at": "O111 O119", "modes": 1, "harmonic_per_cm": {"r²SCAN+rVV10": 599, "rev-vdW-DF2": 581, "PBEsol": 577}, "bond_Å": {"r²SCAN+rVV10": 1.985, "rev-vdW-DF2": 1.998, "PBEsol": 2.002}, "force_constant_eV_per_Å2": 13.9}, {"assignment": "torsion of OH on Si", "at": "O100", "share_percent": 42, "mixed_with": "bend of OH on Si and Ta (19%); torsion of OH on Ta (15%)", "coupling_percent": 7, "modes": 2, "harmonic_per_cm": {"r²SCAN+rVV10": 560, "rev-vdW-DF2": 570}, "harmonic_with_D_per_cm": 415}, {"assignment": "antisymmetric Ta–O stretch of OH on Ta", "at": "O111 O119", "share_percent": 53, "mixed_with": "bend of OH on Ta (31%)", "modes": 1, "harmonic_per_cm": {"r²SCAN+rVV10": 542, "rev-vdW-DF2": 525, "PBEsol": 522}, "bond_Å": {"r²SCAN+rVV10": 1.982, "rev-vdW-DF2": 1.994, "PBEsol": 1.997}, "force_constant_eV_per_Å2": 14.2}, {"assignment": "bend of OH on Ta", "at": "O117", "share_percent": 54, "mixed_with": "antisymmetric Ta–O stretch of OH on Ta (31%)", "modes": 1, "harmonic_per_cm": {"r²SCAN+rVV10": 541, "rev-vdW-DF2": 530, "PBEsol": 524}, "harmonic_with_D_per_cm": 425}, {"assignment": "torsion of OH on Ta", "at": "O111", "coupling_percent": 6, "modes": 1, "harmonic_per_cm": {"r²SCAN+rVV10": 451, "rev-vdW-DF2": 442, "PBEsol": 477}, "harmonic_with_D_per_cm": 341}], "strongest_left_out_for_their_coupling": ["torsion of OH on Si", "torsion of OH on Ta", "skeletal bend at Ta on six O"]}, "after_the_step": {"moving_atoms": "HfTaSi₆H₈O₁₀Cl₃", "modes_given": "32 of 87", "bands": [{"assignment": "O–H stretch of OH on Ta", "at": "O117", "modes": 1, "harmonic_per_cm": {"r²SCAN+rVV10": 3832, "rev-vdW-DF2": 3711, "PBEsol": 3734}, "with_anharmonicity_per_cm": 3648, "harmonic_with_D_per_cm": 2792, "bond_Å": {"r²SCAN+rVV10": 0.961, "rev-vdW-DF2": 0.971, "PBEsol": 0.971}, "force_constant_eV_per_Å2": 50.5}, {"assignment": "O–H stretch of OH on Hf and Ta", "at": "O119", "modes": 1, "harmonic_per_cm": {"r²SCAN+rVV10": 3810, "rev-vdW-DF2": 3680, "PBEsol": 3697}, "with_anharmonicity_per_cm": 3623, "harmonic_with_D_per_cm": 2774, "bond_Å": {"r²SCAN+rVV10": 0.961, "rev-vdW-DF2": 0.972, "PBEsol": 0.972}, "force_constant_eV_per_Å2": 49.5}, {"assignment": "O–H stretch of OH on Si", "at": "O106", "modes": 1, "harmonic_per_cm": {"r²SCAN+rVV10": 3797, "rev-vdW-DF2": 3660, "PBEsol": 3643}, "with_anharmonicity_per_cm": 3607, "harmonic_with_D_per_cm": 2766, "bond_Å": {"r²SCAN+rVV10": 0.963, "rev-vdW-DF2": 0.974, "PBEsol": 0.976}, "force_constant_eV_per_Å2": 49.8}, {"assignment": "O–H stretch of weakly hydrogen-bonded OH on Si", "at": "O99 O100", "modes": 2, "harmonic_per_cm": {"r²SCAN+rVV10": 3718, "rev-vdW-DF2": 3573, "PBEsol": 3537}, "range_per_cm": [3704, 3735], "by_field_per_cm": {"normal": 3730, "in_plane": 3717}, "with_anharmonicity_per_cm": 3522, "harmonic_with_D_per_cm": 2707, "bond_Å": {"r²SCAN+rVV10": 0.967, "rev-vdW-DF2": 0.979, "PBEsol": 0.982}, "force_constant_eV_per_Å2": 47.4, "hydrogen_bond": "2.43 Å from H to Cl or O"}, {"assignment": "O–H stretch of weakly hydrogen-bonded OH on Hf and Si", "at": "O103", "modes": 1, "harmonic_per_cm": {"r²SCAN+rVV10": 3568, "rev-vdW-DF2": 3409, "PBEsol": 3301}, "with_anharmonicity_per_cm": 3362, "harmonic_with_D_per_cm": 2597, "bond_Å": {"r²SCAN+rVV10": 0.975, "rev-vdW-DF2": 0.988, "PBEsol": 0.995}, "force_constant_eV_per_Å2": 43.3, "hydrogen_bond": "2.35 Å from H to Cl"}, {"assignment": "O–H stretch of hydrogen-bonded OH on Si", "at": "O104", "modes": 1, "harmonic_per_cm": {"r²SCAN+rVV10": 3489, "rev-vdW-DF2": 3346, "PBEsol": 3256}, "with_anharmonicity_per_cm": 3248, "harmonic_with_D_per_cm": 2545, "bond_Å": {"r²SCAN+rVV10": 0.977, "rev-vdW-DF2": 0.989, "PBEsol": 0.995}, "force_constant_eV_per_Å2": 42.3, "hydrogen_bond": "1.85 Å from H to O"}, {"assignment": "O–H stretch of hydrogen-bonded OH on Ta", "at": "O114", "modes": 1, "harmonic_per_cm": {"r²SCAN+rVV10": 3438, "rev-vdW-DF2": 3297, "PBEsol": 3164}, "with_anharmonicity_per_cm": 3186, "harmonic_with_D_per_cm": 2510, "bond_Å": {"r²SCAN+rVV10": 0.979, "rev-vdW-DF2": 0.991, "PBEsol": 0.999}, "force_constant_eV_per_Å2": 41.0, "hydrogen_bond": "1.79 Å from H to O"}, {"assignment": "bend of OH on Hf and Si", "at": "O103", "modes": 1, "harmonic_per_cm": {"r²SCAN+rVV10": 1061, "rev-vdW-DF2": 1037, "PBEsol": 1040}}, {"assignment": "Si–O stretch of O on Si and Ta", "at": "O98", "share_percent": 50, "mixed_with": "Ta–O stretch of O on Si and Ta (19%)", "modes": 1, "harmonic_per_cm": {"r²SCAN+rVV10": 1033, "rev-vdW-DF2": 1001, "PBEsol": 1015}, "harmonic_with_D_per_cm": 1033, "bond_Å": {"r²SCAN+rVV10": 1.617, "rev-vdW-DF2": 1.629, "PBEsol": 1.626}, "force_constant_eV_per_Å2": 24.1}, {"assignment": "bend of OH on Si", "at": "O104", "share_percent": 47, "mixed_with": "Si–O stretch of OH on Si (34%); motion of the slab's own bonds (18%)", "modes": 1, "harmonic_per_cm": {"r²SCAN+rVV10": 1014, "rev-vdW-DF2": 995, "PBEsol": 1008}}, {"assignment": "bend of OH on Si", "at": "O99", "share_percent": 45, "mixed_with": "Si–O stretch of OH on Si (34%); motion of the slab's own bonds (20%)", "modes": 1, "harmonic_per_cm": {"r²SCAN+rVV10": 953, "rev-vdW-DF2": 938, "PBEsol": 941}}, {"assignment": "Si–O stretch of OH on Si", "at": "O99 O100 O104 O106", "share_percent": 56, "mixed_with": "bend of OH on Si (24%); motion of the slab's own bonds (19%)", "modes": 5, "harmonic_per_cm": {"r²SCAN+rVV10": 934, "rev-vdW-DF2": 910, "PBEsol": 923}, "range_per_cm": [908, 984], "harmonic_with_D_per_cm": 923, "bond_Å": {"r²SCAN+rVV10": 1.62, "rev-vdW-DF2": 1.634, "PBEsol": 1.63}, "force_constant_eV_per_Å2": 27.9}, {"assignment": "bend of OH on Si", "at": "O106", "share_percent": 64, "mixed_with": "Si–O stretch of OH on Si (18%); motion of the slab's own bonds (15%)", "modes": 1, "harmonic_per_cm": {"r²SCAN+rVV10": 867, "rev-vdW-DF2": 852, "PBEsol": 862}}, {"assignment": "Si–O stretch of OH on Hf and Si", "at": "O103", "modes": 1, "harmonic_per_cm": {"r²SCAN+rVV10": 853, "rev-vdW-DF2": 830, "PBEsol": 857}, "harmonic_with_D_per_cm": 855, "in_plane_intensity_km_per_mol": {"PBEsol": 0.6}, "bond_Å": {"r²SCAN+rVV10": 1.666, "rev-vdW-DF2": 1.677, "PBEsol": 1.667}, "force_constant_eV_per_Å2": 20.2}, {"assignment": "bend of OH on Hf and Ta", "at": "O119", "share_percent": 40, "mixed_with": "Ta–O stretch of OH on Ta (19%); bend of OH on Ta (15%)", "modes": 2, "harmonic_per_cm": {"r²SCAN+rVV10": 789, "rev-vdW-DF2": 775}, "range_per_cm": [786, 812], "by_field_per_cm": {"normal": 806, "in_plane": 789}}, {"assignment": "Ta–O stretch of OH on Ta", "at": "O117", "share_percent": 72, "coupling_percent": 4, "modes": 1, "harmonic_per_cm": {"r²SCAN+rVV10": 760, "rev-vdW-DF2": 739, "PBEsol": 758}, "bond_Å": {"r²SCAN+rVV10": 1.867, "rev-vdW-DF2": 1.878, "PBEsol": 1.867}, "force_constant_eV_per_Å2": 29.0}, {"assignment": "Hf–O stretch of O on Hf and Ta", "at": "O111", "share_percent": 39, "modes": 1, "harmonic_per_cm": {"r²SCAN+rVV10": 613, "rev-vdW-DF2": 599, "PBEsol": 616}, "bond_Å": {"r²SCAN+rVV10": 2.004, "rev-vdW-DF2": 2.013, "PBEsol": 1.991}, "force_constant_eV_per_Å2": 12.8}, {"assignment": "bend of OH on Hf and Si", "at": "O103", "coupling_percent": 7, "modes": 1, "harmonic_per_cm": {"r²SCAN+rVV10": 552, "rev-vdW-DF2": 538, "PBEsol": 577}, "harmonic_with_D_per_cm": 429}, {"assignment": "bend of OH on Hf and Ta", "at": "O119", "share_percent": 51, "mixed_with": "Hf–O stretch of O on Hf and Ta (24%)", "modes": 1, "harmonic_per_cm": {"r²SCAN+rVV10": 537, "rev-vdW-DF2": 529, "PBEsol": 534}}, {"assignment": "bend of OH on Ta", "at": "O117", "modes": 1, "harmonic_per_cm": {"r²SCAN+rVV10": 514, "rev-vdW-DF2": 503, "PBEsol": 501}, "harmonic_with_D_per_cm": 404}, {"assignment": "Ta–O stretch of OH on Hf and Ta", "at": "O119", "share_percent": 60, "modes": 1, "harmonic_per_cm": {"r²SCAN+rVV10": 489, "rev-vdW-DF2": 472, "PBEsol": 477}, "bond_Å": {"r²SCAN+rVV10": 2.086, "rev-vdW-DF2": 2.095, "PBEsol": 2.084}, "force_constant_eV_per_Å2": 8.0}, {"assignment": "Hf–O stretch of OH on Hf and Ta", "at": "O119", "share_percent": 61, "mixed_with": "Ta–O stretch of OH on Hf and Ta (17%)", "modes": 1, "harmonic_per_cm": {"r²SCAN+rVV10": 437, "rev-vdW-DF2": 425, "PBEsol": 437}, "harmonic_with_D_per_cm": 398, "bond_Å": {"r²SCAN+rVV10": 2.144, "rev-vdW-DF2": 2.156, "PBEsol": 2.138}, "force_constant_eV_per_Å2": 7.0}, {"assignment": "Hf–Cl stretch of Cl on Hf", "at": "Cl124", "coupling_percent": 11, "modes": 1, "harmonic_per_cm": {"r²SCAN+rVV10": 383, "rev-vdW-DF2": 374, "PBEsol": 383}, "harmonic_with_D_per_cm": 380, "bond_Å": {"r²SCAN+rVV10": 2.318, "rev-vdW-DF2": 2.324, "PBEsol": 2.31}, "force_constant_eV_per_Å2": 14.8}, {"assignment": "symmetric Hf–Cl stretch of Cl on Hf", "at": "Cl123", "share_percent": 57, "mixed_with": "skeletal bend at Hf on three Cl and three O (15%)", "coupling_percent": 16, "modes": 1, "harmonic_per_cm": {"r²SCAN+rVV10": 336, "rev-vdW-DF2": 328, "PBEsol": 330}, "harmonic_with_D_per_cm": 335, "bond_Å": {"r²SCAN+rVV10": 2.39, "rev-vdW-DF2": 2.396, "PBEsol": 2.383}, "force_constant_eV_per_Å2": 9.8}, {"assignment": "antisymmetric Hf–Cl stretch of Cl on Hf", "at": "Cl123", "share_percent": 53, "coupling_percent": 22, "modes": 1, "harmonic_per_cm": {"r²SCAN+rVV10": 331, "rev-vdW-DF2": 321, "PBEsol": 321}, "harmonic_with_D_per_cm": 327, "bond_Å": {"r²SCAN+rVV10": 2.385, "rev-vdW-DF2": 2.39, "PBEsol": 2.375}, "force_constant_eV_per_Å2": 10.1}, {"assignment": "Hf–Cl stretch of Cl on Hf", "at": "Cl125", "share_percent": 71, "coupling_percent": 25, "modes": 1, "harmonic_per_cm": {"r²SCAN+rVV10": 316, "rev-vdW-DF2": 305, "PBEsol": 305}, "harmonic_with_D_per_cm": 314, "normal_intensity_km_per_mol": {"r²SCAN+rVV10": 0.0, "rev-vdW-DF2": 0.1, "PBEsol": 0.2}, "bond_Å": {"r²SCAN+rVV10": 2.417, "rev-vdW-DF2": 2.428, "PBEsol": 2.422}, "force_constant_eV_per_Å2": 8.9}], "strongest_left_out_for_their_coupling": ["Ta–O stretch of O on Hf and Ta", "antisymmetric Ta–O stretch of OH on Ta", "torsion of OH on Si", "skeletal bend at Ta on five O"]}, "difference_spectrum": {"about": "r²SCAN+rVV10's harmonic spectrum of the moving groups alone, after the step less before, for a field along the normal, with Gaussian lines 20 cm⁻¹ wide at half height. These are its largest peaks above 1090 cm⁻¹ that come from the bands given, each as the km/mol of one line of the same height. A band that only shifts makes a loss beside a gain, though one of the two can be too low or too weak to be listed. Gases aren't included. Nor are any groups that were held, whose intensities can change by as much or more, as an adsorbate screens or turns them.", "peaks": [{"per_cm": 3839, "mostly": "O–H stretch of OH on Ta"}, {"per_cm": 3801, "mostly": "O–H stretch of OH on Ta"}, {"per_cm": 3735, "mostly": "O–H stretch of weakly hydrogen-bonded OH on Si"}, {"per_cm": 3705, "mostly": "O–H stretch of weakly hydrogen-bonded OH on Si"}, {"per_cm": 3661, "mostly": "O–H stretch of hydrogen-bonded OH on Si and Ta"}, {"per_cm": 3619, "mostly": "O–H stretch of hydrogen-bonded OH on Si"}, {"per_cm": 3568, "mostly": "O–H stretch of weakly hydrogen-bonded OH on Hf and Si"}, {"per_cm": 3489, "mostly": "O–H stretch of hydrogen-bonded OH on Si"}, {"per_cm": 3464, "mostly": "O–H stretch of hydrogen-bonded OH on Ta"}, {"per_cm": 3437, "mostly": "O–H stretch of hydrogen-bonded OH on Ta"}, {"per_cm": 3094, "mostly": "O–H stretch of hydrogen-bonded OH on Si"}, {"per_cm": 1123, "mostly": "bend of OH on Si"}], "held_groups": "By PBEsol's forces in fields of ±0.1 V/Å, and with each bond as a local mode, the held bonds' stretches' summed normal intensity goes from 4 to 6 km/mol for 2 O–H."}, "run_times": ["r²SCAN+rVV10 relaxation in VASP, after a rough warm-up in PBEsol, 2 runs (120 to 123 atoms): 2,114 to 2,119 s each on 32 vCPUs (AMD EPYC).", "r²SCAN+rVV10 force constants and dipole derivatives by finite differences in VASP, after a rough warm-up in PBEsol, 24 runs (120 to 123 atoms): 1,424 to 7,934 s each on 32 vCPUs (AMD EPYC, Intel Xeon).", "rev-vdW-DF2 relaxation in VASP, after a rough warm-up in PBEsol, 2 runs (120 to 123 atoms): 2,103 to 3,236 s each on 16 vCPUs (AMD EPYC, Intel Xeon).", "rev-vdW-DF2 force constants and dipole derivatives by finite differences in VASP, after a rough warm-up in PBEsol, 20 runs (120 to 123 atoms): 992 to 10,733 s each on 16 vCPUs (AMD EPYC).", "PBEsol relaxation in VASP, after a rough warm-up in PBEsol, 2 runs (120 to 123 atoms): 1,484 to 2,731 s each on 16 vCPUs (AMD EPYC).", "PBEsol force constants and dipole derivatives by finite differences in VASP, after a rough warm-up in PBEsol, 20 runs (120 to 123 atoms): 527 to 5,942 s each on 16 vCPUs (AMD EPYC, Intel Xeon).", "PBEsol Born charges by perturbation theory in VASP, after a rough warm-up in PBEsol, 2 runs (120 to 123 atoms): 10,451 to 14,902 s each on 16 vCPUs (AMD EPYC, Intel Xeon).", "PBEsol forces in two fields along the normal in VASP, after a rough warm-up in PBEsol, 2 runs (120 to 123 atoms): 296 to 1,090 s each on 16 vCPUs (AMD EPYC)."]}